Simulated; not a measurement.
{"formula": "Y2MgS4", "space_group": "Cmc2_1", "property": "second-order optical susceptibility", "method": {"name": "r²SCAN perturbation theory to third order, for the electrons at low frequency with the ions held", "program": "The DFT code, with our own scripts for the figures over directions", "known_error": "In our tests on 17 crystals with gaps over 1.5 eV in r²SCAN, a main entry was typically 15% from the one measured with infrared light and at worst 3 times it, in NaNO₂, and small entries were far rougher."}, "notes": ["The response has local fields but no excitons, and keeps r²SCAN's own gap, which is about 1.7 eV on its k-mesh, though a mesh can miss the band edges.", "d is half of χ⁽²⁾, in Voigt's notation with x, y and z along a, b and c. Symmetry, and Kleinman's at low frequency, gives the entries that aren't listed, and all change sign in the inverted crystal.", "A powder's d is Kurtz and Perry's root mean square over orientations, which ignores phase matching. The largest d is a size, without its sign.", "The remaining notes are on the crystal's structure and ground state.", "The gap in r²SCAN is typically 20 to 30% too narrow, by our tests."], "caution": "The crystal's structure or ground state is in some doubt; see the notes after the results.", "structure": {"cell": {"a": 3.784, "b": 12.481, "c": 12.851}, "sites": [["Y", "4a", 0, 0.1184, 0], ["Y", "4a", 0, 0.3612, 0.2028], ["Mg", "4a", 0, 0.3751, 0.8394], ["S", "4a", 0, 0.013, 0.7903], ["S", "4a", 0, 0.2604, 0.3896], ["S", "4a", 0, 0.2901, 0.6504], ["S", "4a", 0, 0.4633, 0.0177]], "relaxed_in": "r²SCAN", "starting_structure": "a calculated one from the Materials Project"}, "values": {"powder_d_pm_per_V": 4.14, "largest_d_with_pump_and_harmonic_polarised_alike_pm_per_V": 7.32, "light_polarised_for_that_d": "at θ = 56° from z and φ = 0° from x", "d_pm_per_V": {"d31": 6.58, "d33": -1.57, "d32": -1.11}, "refractive_indices_for_light_polarised": {"along a": 2.484, "along b": 2.409, "along c": 2.419}, "miller_ratio_pm_per_V": 0.034}, "ground_state": {"method": "r²SCAN", "program": "dft", "energy_above_hull_meV_per_atom": 20, "magnetic_order": "none"}, "notes_on_the_results": {"notes": ["Miller's ratio is the powder's d over the cube of the mean linear susceptibility. The run bounds its own numerical error at 0.02 pm/V in an entry of d.", "The remaining notes are on the crystal's structure and ground state.", "Another structure of this formula, one from the Materials Project in space group Fd-3m, lies 9 meV per atom below the crystal."]}, "run_times": {"this_property": ["r²SCAN DFPT Raman tensors and χ⁽²⁾ with their ground state (14 atoms, 72 k-points, 300-point k-mesh for the density and further k-points of its own for the field's response): 2.8 min on 16 vCPUs (Intel Xeon)."]}}